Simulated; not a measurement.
{"property": "binding of a point defect to a dislocation", "host": "Ge", "host_structure": "diamond-cubic", "dislocation": "90° Shockley partial", "burgers_vector": "1/6⟨112⟩, 2.32 Å long", "line": "⟨110⟩", "glide_plane": "{111}", "form": "glide set, with the single-period reconstruction, which in r²SCAN lies 0.05 eV/Å above the lowest form found", "defect": "interstitial Fe", "series": ["Interstitials at the 90° Shockley partial (single period) in Ge, by defect", "Interstitial Fe at the dislocations of Ge, by dislocation", "Interstitial Fe at the 90° Shockley partial (single period) in diamond-cubic elements, by host"], "definition": "The defect's energy in the perfect crystal less that at its best place found at the core, each over the same cell without it, so that a positive value means attraction. The defect is defined by the atoms added and removed, and may take any shape. The main value has the Fermi level at the middle of each method's own gap, and on each side the charge that HSE06 makes stable there, among those found. The cores' own bands keep their filling.", "cell": "A periodic cell of 576 atoms, 16.1 Å long along the line, has two straight dislocations of opposite sign, joined by a ribbon of intrinsic stacking fault. Each lies 20 Å from the nearest other, and the cell was strained to cancel its mean stress, except along the line. One dislocation takes the defect.", "method": "Plane-wave PAW DFT in our DFT code, at 0 K, with no vibrations or spin–orbit coupling. Every run has a cutoff of 330 eV (the middle of its fade, and below the program's default for many elements), with our DFT code's larger frozen core for Ge, and Gaussian smearing of 0.01 eV. r²SCAN relaxed the structures, at its own lattice. The values in HSE06 and a dielectric-dependent r²SCAN hybrid (5.6% exact exchange, which is 1/ε∞ in r²SCAN) are single points on those. Each supercell's energy follows our DFT code's search for lower electronic states, magnetic ones included. The reference is a perfect supercell of 576 atoms with the same length along the line. Forces are under 0.02 eV/Å, at the k-point (¼, ¼, ¼). Charged cells have Kumagai and Oba's correction, with r²SCAN's static permittivity (a mean of 17.7), and the two cells are aligned by the potential at the atoms farthest from the cores. A charge counts only where our own test finds its carriers bound to the defect, and not spread through the cell or along a core. A carrier that only a hybrid's own relaxation would trap is missed.", "search": "At the core the learned potential PET-OMat made 96 relaxations, from unlike hollows and other places and from random leaps. At each charge of the main search another learned potential relaxed 76 starts. In 208 more in all, the interstitial had changed places with a near atom. DFT relaxed 29 structures: the lowest of those, and at other charges its own lowest. The perfect crystal was searched likewise, with 7 in DFT.", "known_errors": "This kind of calculation missed its small check against measurements. In Si, r²SCAN binds neutral O 44% and neutral B 90% more strongly than measured, and neutral Au 53% more weakly, though measurements average over sites. A weaker check of sites, mostly against images of nitride alloys, passed with 9 of 10: in eight cases in GaN, AlN and diamond (four from one experiment) r²SCAN puts the solute on the observed side of the core, as its size alone would, and in GaN it picks the dislocation that gathers more Al, but not the one that gathers more Mg. Binding energies in other hosts, and the charge levels, are unchecked. In 15 repeats, a cell with 1.8 times the atoms changed r²SCAN's binding by 0.025 eV (3%) on average, and by up to 0.08 eV (20%) for a charged dopant in GaAs. In 5, a longer line changed it by 0.016 eV (1%) on average. In 29 random cases, two searches from different seeds, one twice as wide and neither with exchanges of atoms, gave main values within 0.05 eV in 25. For a vacancy and an interstitial in SiC they differed by 0.6 and 0.7 eV (19 and 66%). In 6 cases the energy at some charge differed by over 0.1 eV, so the other charges and the levels are less sure. On 67 bindings in 14 semiconductors, r²SCAN in VASP differed by 0.024 eV (2%) on average, and at most by 0.18 eV (43%), for Cu in InP. That leaves out five in which VASP ended in another spin state, and those in which it gave no value. In 58 tests of r²SCAN, PBEsol and RPBE on small cells, these settings gave forces within 0.5% of those at 600 eV with the default cores.", "doubts": ["Some of these results are doubtful; see the notes after them."], "charge": {"at_the_core": -1, "in_the_perfect_crystal": 1}, "binding_energy_eV": {"r²SCAN": 0.92, "HSE06": 0.55, "dielectric-dependent r²SCAN hybrid": 0.84}, "agreement": "All find attraction. They span 0.37 eV, or 48% of their mean size.", "by_charge": {"+2": {"r²SCAN at the core": "leaves holes in a band", "r²SCAN in the perfect crystal": "leaves holes in a band"}, "+1": {"r²SCAN at the core": "7 Ge at 2.44–2.93 Å, 3.0 μB, and metastable, as freeing carriers to a band gains 0.09 eV", "r²SCAN in the perfect crystal": "10 Ge at 2.51–2.95 Å, 3.0 μB"}, "0": {"r²SCAN at the core": "7 Ge at 2.38–2.82 Å, 4.0 μB", "r²SCAN in the perfect crystal": "10 Ge at 2.48–2.87 Å, 2.0 μB", "binding_eV": {"r²SCAN": 1.05, "HSE06": 1.04}}, "−1": {"r²SCAN at the core": "5 Ge at 2.20–2.46 Å, 3.0 μB", "r²SCAN in the perfect crystal": "not calculated"}, "−2": {"r²SCAN at the core": "7 Ge at 2.28–2.83 Å, 2.0 μB, but not stable while the clean core is neutral, so the core itself may hold these carriers", "r²SCAN in the perfect crystal": "leaves electrons in a band"}}, "charge_levels": {"about": "Transitions between the charges that count, in eV above the perfect crystal's valence edge, so with no shallow, hydrogen-like ones. HSE06 has only the charges that r²SCAN makes stable, or nearly so, in or near its gap, at the core or in the crystal. The core's are given only within the window in which the clean core stays neutral, as judged by the clean array's bands and by opening a bond to trap two carriers.", "r²SCAN": {"crystal's_gap": 0.34, "in_the_perfect_crystal": {"+1/0": 0.33}, "window": [0.02, 0.25], "at_the_core": {"0/−1": 0.15}, "binding_eV_with_the_Fermi_level_at_the_window's_ends": [0.74, 1.08]}, "HSE06": {"crystal's_gap": 0.77, "in_the_perfect_crystal": "none found", "window": [0.04, 0.61], "at_the_core": {"+1/−1": 0.36}, "binding_eV_with_the_Fermi_level_at_the_window's_ends": [0.51, 1.0]}}, "by_place": {"about": "r²SCAN's binding at each unlike place that it relaxed, with the charge 0 there and in the perfect crystal. It leaves out 1 where the defect didn't hold that charge or the other dislocation changed, which may be lower.", "columns": ["x from the core's middle (Å)", "y", "the clean site's volume (% over the crystal's)", "nearest atoms", "binding (eV)"], "rows": [[-0.6, -1.5, -1.2, "7 Ge at 2.38–2.82 Å, with 4 μB, for 2 in the crystal", 1.05], [0.8, 0.5, 1.3, "5 Ge at 2.19–2.47 Å", 0.97], [-0.5, 0.6, 2.6, "5 Ge at 2.20–2.47 Å", 0.94], [-0.2, 0.8, 2.6, "6 Ge at 2.33–2.78 Å, with 4 μB, for 2 in the crystal", 0.92], [0.4, 0.9, 2.6, "7 Ge at 2.44–2.88 Å, with 4 μB, for 2 in the crystal", 0.86], [1.0, -1.4, -1.0, "6 Ge at 2.34–2.88 Å, with 4 μB, for 2 in the crystal", 0.83], [3.1, 1.2, 1.5, "5 Ge at 2.33–2.54 Å", 0.68], [0.6, -0.7, 0.1, "7 Ge at 2.38–2.95 Å", 0.6], [-3.3, 1.2, 1.6, "9 Ge at 2.48–3.09 Å, with 4 μB, for 2 in the crystal", 0.46]]}, "structures_in_r²SCAN": {"about": "Of the main states. Atoms are given in Å from the guest, with z along the line, and at the core y normal to {111}. The crystal's nearest neighbours are 2.46 Å apart. An interstitial's clean site is the six nearest atoms of the clean cell. A Löwdin charge depends on its basis, and suits only a comparison of the two places.", "clean_core": {"period_ang": 4.02, "in_8.03_ang_of_line": {"rings_of_3_4_5_or_7_atoms": {"5": 2, "7": 6}, "atoms_without_their_four_usual_neighbours": {}}, "shortest_and_longest_bonds_ang": {"Ge–Ge": [2.4, 2.56]}, "least_and_greatest_bond_angle_deg": [96, 134]}, "at_the_core": {"ang_from_the_core's_middle": 1.0, "side": "level with its middle", "clean_site's_Voronoi_volume_percent_over_the_crystal's": 1.3, "electron's_potential_energy_at_the_clean_site_over_the_far_atoms'_eV": 0.0, "nearest_atoms": "5 Ge at 2.20–2.46 Å", "host_atoms_that_moved_over_0.3_bonds": 0, "Lowdin_charge_e": 0.74, "moment_added_to_the_cell_muB": 3.0, "guest's_Hirshfeld_moment_muB": 2.53, "charge_correction_eV": 0.04, "atoms": ["Fe 0.00 0.00 0.00", "Ge 2.15 -0.43 0.07", "Ge -2.03 -1.13 -0.40", "Ge 0.75 -1.12 -1.96", "Ge 0.31 -1.13 2.14", "Ge 1.11 2.19 -0.21", "Ge -0.14 2.93 1.82", "Ge -3.17 -0.25 1.58", "Ge -0.11 2.99 -2.24", "Ge -2.61 2.18 1.71", "Ge -2.87 -0.26 -2.52", "Ge 0.95 -3.50 1.87", "Ge -2.54 2.21 -2.34", "Ge -1.93 -1.21 3.43", "Ge -2.28 -3.55 -0.31", "Ge 1.03 -3.53 -2.19", "Ge 1.79 -0.19 -3.95", "Ge 1.50 -0.26 4.08"]}, "in_the_perfect_crystal": {"nearest_atoms": "10 Ge at 2.51–2.95 Å", "host_atoms_that_moved_over_0.3_bonds": 0, "Lowdin_charge_e": 0.82, "moment_added_to_the_cell_muB": 3.0, "guest's_Hirshfeld_moment_muB": 2.67, "charge_correction_eV": 0.04, "atoms": ["Fe 0.00 0.00 0.00", "Ge 1.27 -0.78 -2.02", "Ge 0.09 2.52 0.02", "Ge 1.26 -0.79 2.04", "Ge -2.41 -0.84 0.02", "Ge -1.12 -1.61 -1.97", "Ge -2.28 1.65 0.02", "Ge -1.13 -1.61 2.01", "Ge 1.26 1.70 -2.03", "Ge 2.44 -1.64 0.01", "Ge 1.25 1.70 2.06"]}}, "notes_on_the_results": {"doubts": ["With the guest taken out again, the dislocation relaxed up to 0.39 eV below the clean cell in r²SCAN. In every method such a fall is taken off the binding of each state whose core has changed in that way, which the main one's hasn't. A state that is only about halfway there is unsure by the whole fall, and a level includes any difference between its two charges' falls.", "Our DFT code warned of gap_may_close in HSE06 and the dielectric-dependent r²SCAN hybrid."]}, "run_times": ["r²SCAN relaxation of the host alone in the dipole's cell, with a search for lower electronic states, in our DFT code (576 atoms): 386 s on 32 vCPUs (AMD EPYC).", "a search of a defect's sites and shapes, with the learned potential PET-OMat, 2 runs (576 atoms): 171 to 322 s each on 16 vCPUs (AMD EPYC, Intel Xeon).", "r²SCAN relaxation of the defect in the dipole's cell, with a search for lower electronic states, in our DFT code, 29 runs (577 atoms): 53 to 193 s each on one H100.", "relaxations with a learned potential, and not DFT, 15 runs (577 atoms): 6 to 17 s each on one shared H100.", "r²SCAN relaxation of the host after the guest has left, in the dipole's cell, with a search for lower electronic states, in our DFT code, 4 runs (576 atoms): 27 to 33 s each on one H100.", "HSE06 single point of the defect in the dipole's cell, with a search for lower electronic states, in our DFT code, 4 runs (577 atoms): 95 to 223 s each on one H100.", "HSE06 single point of the host alone in the dipole's cell, with a search for lower electronic states, in our DFT code (576 atoms): 48 s on one H200.", "r²SCAN relaxation of carriers that the clean core traps, in the dipole's cell, with a search for lower electronic states, in our DFT code, 2 runs (576 atoms): 402 to 1,248 s each on 32 vCPUs (AMD EPYC).", "dielectric-dependent r²SCAN hybrid single point of the defect in the dipole's cell, with a search for lower electronic states, in our DFT code (577 atoms): 92 s on one H100.", "dielectric-dependent r²SCAN hybrid single point of the host alone in the dipole's cell, with a search for lower electronic states, in our DFT code (576 atoms): 57 s on one H200.", "r²SCAN relaxation of the host alone in the perfect supercell, with a search for lower electronic states, in our DFT code (576 atoms): 359 s on 32 vCPUs (AMD EPYC).", "r²SCAN relaxation of the defect in the perfect supercell, with a search for lower electronic states, in our DFT code, 7 runs (577 atoms): 52 to 165 s each on one H100.", "HSE06 single point of the defect in the perfect supercell, with a search for lower electronic states, in our DFT code, 2 runs (577 atoms): 89 to 172 s each on one H100.", "HSE06 single point of the host alone in the perfect supercell, with a search for lower electronic states, in our DFT code (576 atoms): 46 s on one H200.", "dielectric-dependent r²SCAN hybrid single point of the defect in the perfect supercell, with a search for lower electronic states, in our DFT code (577 atoms): 167 s on one H100.", "dielectric-dependent r²SCAN hybrid single point of the host alone in the perfect supercell, with a search for lower electronic states, in our DFT code (576 atoms): 62 s on one H200."]}